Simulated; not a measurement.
{"formula": "RuCu3Zn4", "space_group": "P4/mmm", "property": "electric field gradients and quadrupole couplings", "method": {"name": "r²SCAN", "program": "dft", "known_error": "In our tests on 74 crystals, 83 quadrupole couplings of various elements lay typically 10% from the measured ones, and within 25% four times in five, though small ones can be far off."}, "caution": "Some of these results are doubtful; see the notes after them.", "structure": {"cell": {"a": 3.941, "c": 6.538}, "sites": [["Ru", "1a", 0, 0, 0], ["Cu", "1b", 0, 0, 0.5], ["Cu", "1c", 0.5, 0.5, 0], ["Cu", "1d", 0.5, 0.5, 0.5], ["Zn", "4i", 0, 0.5, 0.254]], "relaxed_in": "r²SCAN", "starting_structure": "a calculated one from the Alexandria database"}, "values": {"sites": null}, "ground_state": {"method": "r²SCAN", "program": "dft", "energy_above_hull_meV_per_atom": 34, "magnetic_order": "none"}, "notes_on_the_results": {"notes": ["The gradients are for atoms at rest. Vzz is the tensor's principal value of largest size, in 10²¹ V/m², and η its asymmetry. C_Q is the size of eQVzz/h, for ⁶³Cu, which has spin 3/2 and Q = −220 mb (Stone, IAEA, INDC(NDS)-0833, 2021). A site's number counts its element's sites in the structure's order. None is given as a value, since a gradient at Cu didn't settle.", "The gradient at Cu1 didn't settle, since its Vzz of about −0.31 changes by 0.12 on a coarser mesh of k-points.", "At Cu2, Vzz = +4.21 along c and η = 0, so ⁶³Cu has C_Q = 22.4 MHz and its NQR line at 11.2 MHz.", "At Cu3, Vzz = +2.82 along c and η = 0, so ⁶³Cu has C_Q = 15.0 MHz and its NQR line at 7.50 MHz.", "By Löwdin's projections, Cu2's d orbitals hold 9.78 electrons, and dxy + dx²−y² − (dxz + dyz)/2 − dz² is −0.03, with z along the axis of Vzz; Cu3's d orbitals hold 9.84 electrons, and dxy + dx²−y² − (dxz + dyz)/2 − dz² is −0.01, with z along the axis of Vzz. These counts move charge from anions to cations, so they compare only between sites with like neighbours, and to about 0.03 electron. A positive imbalance makes Vzz more positive, but uneven p orbitals, which aren't counted, often outweigh it.", "Vzz at other sites: Ru +2.30, Zn +3.02.", "At another element's site that isn't called unsure, a coarser mesh of k-points may change the gradient by up to a quarter, or by 0.04 × 10²¹ V/m² where it is small."]}, "run_times": {"this_property": ["r²SCAN single point with electric field gradients (8 atoms, 3,872 k-points): 18 s on 16 vCPUs (AMD EPYC).", "r²SCAN single point with electric field gradients (8 atoms, 1,792 k-points): 39 s on 4 vCPUs (AMD EPYC).", "r²SCAN single point (8 atoms, 810 k-points): 24 s on 4 vCPUs (AMD EPYC).", "Together these used 9.0 vCPU-minutes."]}}